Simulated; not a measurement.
{"formula": "CdO", "space_group": "R3m", "property": "vacancy", "of": {"defect": "O vacancy", "site": ["O", "3a", 0, 0, 0.5293], "charge": 0}, "method": {"name": "r²SCAN supercell, relaxed in a fixed cell", "program": "dft", "known_error": "In 25 pure metals the vacancy's energy was 0.3 eV from the measured one on average and up to 1.1 eV off, and O's in twelve oxides 0.8 eV and up to 1.9; no alloy or metallic compound was checked, and of magnetic compounds only two oxides, whose O vacancies were 0.3 and 0.9 eV too high."}, "notes": ["It is in a supercell of 72 atoms that repeats every 10.9 Å.", "In the compound the chemical potential of O is at most its element's, and wherever it is lower, the vacancy costs less by as much.", "This functional tends to spread electrons that may really be localised, with a distortion and a deep level, and no starting structure was made to localise a single one.", "Only the neutral defect was calculated, though in a crystal with a gap a charged one may cost less.", "An element's sites are numbered in the order in which the structure lists them.", "The remaining notes are on the crystal's structure and ground state.", "The gap of an oxide of Zn, Cd, In or tetravalent Sn in r²SCAN is often half the real one."], "caution": "Some of these results are doubtful; see the notes after them.", "values": {"formation_energy_with_its_atom_put_in_its_element_eV": 2.45, "element_as": "O₂ molecules", "change_of_net_moment_muB": 0.0}, "structure": {"cell": {"a": 3.618, "c": 25.872}, "sites": [["Cd", "3a", 0, 0, 0], ["Cd", "3a", 0, 0, 0.2219], ["Cd", "3a", 0, 0, 0.4441], ["O", "3a", 0, 0, 0.0852], ["O", "3a", 0, 0, 0.3075], ["O", "3a", 0, 0, 0.5293]], "relaxed_in": "r²SCAN", "starting_structure": "a calculated one from the Alexandria database"}, "ground_state": {"method": "r²SCAN", "program": "dft", "energy_above_hull_meV_per_atom": 84, "magnetic_order": "none"}, "notes_on_the_results": {"notes": ["Of the sites that DFT relaxed, the cheapest is O3.", "Relaxing moves the nearest atoms: 4 Cd by 0.26 Å inwards on average. The distances that shorten by 0.4 Å or more, to under 3.6 Å, are 3 Cd–Cd from 3.55 to 3.10 Å and 2 Cd–Cd from 3.62 to 3.22 Å.", "The crystal's gap in r²SCAN is 0.12 eV, and the vacancy leaves 2.0 electrons in the conduction band or near it. Electrons or holes crowd the band of so small a cell, and an estimate of that, 0.11 eV, has been taken off the energy. Even so, the vacancy's energy can lie 0.5 eV from a lone one's.", "A learned potential (PET-OMat) gave DFT its first guesses, and found no other low minimum by pushing the atoms around this vacancy. From the undistorted crystal, DFT reached the same energy. Also relaxed: O1, 0.04 eV higher (its largest move is Cd's 0.29 Å, its shortest new contact is Cd–Cd at 3.09 Å and its highest filled level lies about 0.1 eV above the valence band); O2, 0.07 eV higher (its largest move is Cd's 0.28 Å, its shortest new contact is Cd–Cd at 3.10 Å and its highest filled level lies about 0.1 eV above the valence band).", "The remaining notes are on the crystal's structure and ground state.", "The crystal lies 84 meV per atom above another structure of this formula, a measured one (COD 9006671) in space group Fm-3m."]}, "run_times": {"this_property": ["The learned potential PET-OMat, relaxations of a supercell with a vacancy (71 atoms, 3 defect positions): 64 s on 16 vCPUs (AMD EPYC).", "r²SCAN relaxation in a fixed cell, 5 runs (12 k-points): from 41 s (71 atoms, 4 steps) to 62 s (72 atoms, 4 steps) on 16 vCPUs, summing to 4.1 min.", "r²SCAN single point, 14 runs (71 atoms): from 30 s (12 k-points) to 3.6 min (12 k-points, spin-polarised) on 16 vCPUs, summing to 16 min.", "r²SCAN single point, 2 runs (6 atoms): 10 s (144 k-points) and 17 s (432 k-points) on 4 vCPUs (AMD EPYC).", "Together these used 5.6 vCPU-hours.", "Its runs, timed or not, include those on the perfect crystal, but not any shared ones behind its element's energy."]}}